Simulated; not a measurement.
{"material": "amorphous Si₃₈Al₃₄Y₂₈ oxynitride with 31% N", "family": "silicate, aluminate and oxynitride glasses", "design": {"Al": 34, "Mg": 0, "Sr": 0, "La": 0, "Y": 28, "Sc": 0, "Ta": 0, "Ti": 0, "nitrogen": 31}, "nominal_atomic_percent": {"Si": 15.43, "Al": 13.8, "Y": 11.37, "O": 40.99, "N": 18.41}, "method": "A learned potential (a NEP fitted to r²SCAN) cooled 16 melts of about 399 atoms from 3729 K at 7 K/ps in LAMMPS. Anions were kept from pairing in the melts, and any percentage of N in the name is of the anions. The densities and neighbours are the potential's, at 300 K, over the 16 that stayed amorphous. The mean coordination counts the anions around a cation, which lie within 2.4 Å of Al, 2.1 Å of Si and 3 Å of Y, or 0.1 Å more for nitrogen. The neighbours are counted in the same way. The rest are means over small cells, which the potential quenched faster. r²SCAN in the DFT code relaxed the atoms without spin, in a cell whose volume the potential had set, and HSE06 was run on the result. A gap lies between a cell's highest filled and lowest empty levels at Γ, so tail and defect states count. The formation energy is from the elements' crystals and O₂ and N₂ molecules, with no correction. The quench is many orders of magnitude faster than any real melt's, and the glass has no hydrogen or pores, so a deposited film may be denser or lighter. This composition may crystallise, unmix or lose nitrogen when it is really melted.", "check_against_measurements": {"summary": "This method's density was compared with 56 measurements on bulk silicate, aluminate and oxynitride glasses, of which 23 were new after the potential's last refit. It was 4% low on average and 11% low at worst, in the only glass with Ta, and a change between two glasses was off by 3.7% (root mean square). Only one glass had Ti, and every one with nitrogen also had Mg, Sr, Sc, Y or La. The number density is the same quantity over the known mean mass, so it has the same errors. No deposited film was compared, and nor was any gap, formation energy or coordination number.", "properties": {"density": {"bar": "met", "least_change_taken_as_resolved": "8%"}, "number density": {"bar": "met", "least_change_taken_as_resolved": "8%"}}}, "density_g_per_cm3": {"mean": 3.615, "standard_error": 0.009}, "atoms_per_nm3": {"mean": 79.733, "standard_error": 0.189}, "mean_coordination": {"mean": 4.783, "standard_error": 0.009}, "formation_energy_ev_per_atom": {"mean": -2.625, "standard_error": 0.017}, "r2scan_gap_ev": {"mean": 3.44, "standard_error": 0.098}, "hse06_gap_ev": {"mean": 4.32, "standard_error": 0.096}, "each_glass_density_g_per_cm3": [3.586, 3.574, 3.609, 3.595, 3.591, 3.56, 3.62, 3.62, 3.603, 3.713, 3.6, 3.603, 3.647, 3.661, 3.627, 3.636], "neighbours": {"Al": {"O": {"number": 2.834, "distance_angstrom": 1.815}, "N": {"number": 1.363, "distance_angstrom": 1.891}}, "Si": {"O": {"number": 2.077, "distance_angstrom": 1.658}, "N": {"number": 1.926, "distance_angstrom": 1.723}}, "Y": {"O": {"number": 4.926, "distance_angstrom": 2.389}, "N": {"number": 1.624, "distance_angstrom": 2.49}}}, "small_cells": {"asked": 6, "relaxed": 6, "with_hse06": 6, "whose_relaxation_ended_early": 0, "with_crystalline_order": 0}, "run_times": ["a learned potential's quench at 7 K/ps in LAMMPS, 4 melts to a run, 4 runs (399 atoms): 2,455 to 4,238 s each on 4 vCPUs (AMD EPYC).", "a learned potential's quench of 6 small cells in LAMMPS (79 atoms): 306 s on 4 vCPUs (AMD EPYC).", "r²SCAN relaxation, 6 runs (79 to 81 atoms): 22 to 83 s each on 16 vCPUs (Intel Xeon).", "r²SCAN single point, 6 runs (79 to 81 atoms): 6 to 13 s each on 16 vCPUs (Intel Xeon).", "HSE06 single point, 6 runs (79 to 81 atoms): 18 to 31 s each on 16 vCPUs (Intel Xeon)."]}